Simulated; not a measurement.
{"formula": "SrLaI2Br2", "space_group": "C2/c", "property": "relaxed structure and formation energy", "method": {"name": "r²SCAN+rVV10", "program": "our DFT code"}, "notes": ["A learned potential took the relaxation's first steps, and DFT finished it. No distortion of lower symmetry was looked for, except any that an order of spins or orbitals brings, so the crystal may be unstable against one.", "The values with spin–orbit coupling rest on a further run, with no atom moved. All the others leave it out. In our tests on six compounds, our DFT code and VASP differed by 0.01 eV per atom on average in the coupling's effect on the formation energy.", "The hull is built from a list of measured and predicted phases of these elements, in the same method. Most of those were relaxed by a learned potential and then loosely by DFT, which in a few left the potential's cell as it was.", "Our list of phases has no other structure of this formula, so none was compared."], "caution": "Some of these results are doubtful; see the notes after them.", "values": {"formation_energy_eV_per_atom": -2.037, "energy_above_hull_meV_per_atom": 5, "cohesive_energy_eV_per_atom": 4.04, "band_gap_eV": 0.0, "states_at_fermi_level_per_eV_per_atom": 0.1, "unenhanced_sommerfeld_coefficient_mJ_per_K2_per_mol_of_atoms": 0.22, "density_g_per_cm3": 5.07, "volume_Å3_per_atom": 34.94, "magnetic_order": "none", "list_of_orders": [{"order": "parallel spins", "energy_meV_per_magnetic_atom": 0}, {"order": "no moments", "energy_meV_per_magnetic_atom": 4.8}], "formation_energy_with_spin_orbit_eV_per_atom": -2.025, "band_gap_with_spin_orbit_eV": 0.0, "states_at_fermi_level_with_spin_orbit_per_eV_per_atom": 0.09, "dimensions_of_bonding": 3, "is_polar": false, "nearest_neighbours_Å": {"Sr–Br": 3.12, "La–Br": 3.13, "Sr–I": 3.34}, "neighbours": {"Sr": "4 Br (2 at 3.12 and 2 at 3.22 Å) and 4 I (2 at 3.34 and 2 at 3.47 Å)", "La": "4 Br (2 at 3.13 and 2 at 3.16 Å), 4 I (2 at 3.36 and 2 at 3.38 Å) and 2 La at 3.60 Å [LaBr₄I₄ square antiprism]", "I": "2 Sr at 3.34 and 3.47 Å and 2 La at 3.36 and 3.38 Å", "Br": "2 Sr at 3.12 and 3.22 Å and 2 La at 3.13 and 3.16 Å"}, "lowest_mixture_of_other_formulas": [{"formula": "LaI2", "space_group": "P6_3/mmc", "share_of_atoms": 0.333, "formation_energy_eV_per_atom": -1.654, "structure_is_by_analogy": true}, {"formula": "SrIBr", "space_group": "Pnma", "share_of_atoms": 0.333, "formation_energy_eV_per_atom": -2.214, "structure_is_from": "our own calculations"}, {"formula": "SrLaBr4", "space_group": "C2/c", "share_of_atoms": 0.333, "formation_energy_eV_per_atom": -2.255, "structure_is_by_analogy": true}], "energy_above_that_mixture_meV_per_atom": 5}, "structure": {"cell": {"a": 9.943, "b": 14.482, "c": 7.191, "beta": 125.92}, "sites": [["Sr", "4e", 0, 0.1241, 0.25], ["La", "4e", 0, 0.5, 0.25], ["I", "8f", 0.1249, 0.3161, 0.6037], ["Br", "8f", 0.1948, 0.0552, 0.756]], "relaxed_in": "r²SCAN+rVV10", "before_relaxation": {"source": "a calculated one, made by putting other elements into a structure from the Materials Project or the Crystallography Open Database and relaxing it with the learned potential PET-OMat", "space_group": "C2/c", "cell": {"a": 10.067, "b": 14.722, "c": 7.314, "beta": 125.81}, "sites": [["Sr", "4e", 0, 0.1233, 0.25], ["La", "4e", 0, 0.5016, 0.25], ["I", "8f", 0.1212, 0.3192, 0.5942], ["Br", "8f", 0.1979, 0.0531, 0.7555]]}}, "notes_on_the_results": {"notes": ["The states at the Fermi level are averaged over about 0.1 eV. Its bands overlap so little that this average may be what gives it most of them, so they and the Sommerfeld coefficient are only rough.", "Through its 4 I and 4 Br, Sr shares faces with 2 La, edges with 4 Sr and 3 La, and corners with 4 La. Through its 4 I and 4 Br, La shares faces with 2 Sr and 2 La, edges with 3 Sr, and corners with 4 Sr.", "The formation energy is relative to fcc Sr (ferromagnetic in r²SCAN+rVV10, unlike the real metal; the moments lower that metal by about 8 meV per Sr atom), double hcp La, solid I₂ and solid Br₂.", "The LaI₂ in the mixture lies 9 meV per atom below a measured form, which is in space group I4/mmm (COD 1529708).", "This is the lowest state found from two collinear starts. The list's distances and energies, per La, are from rougher runs with fewer k-points, on the structure relaxed from parallel spins.", "With fewer k-points, parallel spins kept moments of up to 0.1 μB, which their final run lost.", "It has no gap, as the valence and conduction bands overlap, by at least 0.03 eV.", "With spin–orbit coupling it has no gap, as the valence and conduction bands overlap by at least 0.03 eV. Without it there is none, as they overlap by at least 0.03 eV. The two overlaps come from different k-points, so a change in them needn't all be the coupling's.", "Its bands, in r²SCAN+rVV10, touch or overlap only slightly, and that functional can close a real gap."], "on_the_method": {"known_error": "On compounds with a large volume per atom in our tests, it missed measured formation enthalpies by 0.06 eV per atom and volumes by 1.7% on average. Its competing phases and elements may have used any of our builds. Put on one zero, their energies agreed within 0.13 meV per atom in nine of ten, but about one magnetic run in fifty ended in another state."}}, "run_times": {"relaxation_and_ground_state": ["The learned potential PET-MAD, first guess at the structure, which DFT may not use (12 atoms): 12 s on 4 vCPUs (AMD EPYC).", "Our DFT code, r²SCAN+rVV10 single point, 2 runs (12 atoms): 21 s (48 k-points, light settings) and 27 s (24 k-points, spin-polarised) on 4 vCPUs (Intel Xeon).", "Our DFT code, r²SCAN+rVV10 single point, 5 runs (12 atoms): from 13 s (48 k-points, spin-polarised, light settings) to 30 s (224 k-points, spin-polarised) on 16 vCPUs, summing to 94 s.", "Our DFT code, r²SCAN+rVV10 relaxation (12 atoms, 90 k-points, spin-polarised, 6 steps): 38 s on 16 vCPUs (Intel Xeon).", "Our DFT code, r²SCAN+rVV10 single point with band energies, 2 runs (12 atoms, 60 k-points): 11 s (bands at 27 k-points) and 19 s (bands at 91 k-points) on 16 vCPUs (Intel Xeon).", "Our DFT code, r²SCAN+rVV10 single point with density of states (12 atoms, 48 k-points, 384-point k-mesh for the density of states): 29 s on 16 vCPUs (Intel Xeon).", "Our DFT code, r²SCAN+rVV10+SOC single point with density of states (12 atoms, 48 k-points, 384-point k-mesh for the density of states): 2.6 min on 16 vCPUs (Intel Xeon).", "Our DFT code, r²SCAN+rVV10+SOC single point with band energies (12 atoms, 48 k-points, bands at 12 k-points): 29 s on 16 vCPUs (Intel Xeon).", "Together these used 1.7 vCPU-hours."]}}